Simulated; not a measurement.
{"material": "amorphous SiO₂/largely crystalline HfO₂ with an oxide layer of 50% Mo and 50% Ti", "family": "dipole layers between amorphous silica and largely crystalline hafnia", "design": {"dopant": "Mo", "codopant": "Ti", "share": 50}, "added_cations_1e14_per_cm2": {"Mo": 3.63, "Ti": 3.63}, "method": "Learned potentials made this structure. NEP89 quenched the two films, and PET-MAD relaxed them, and then, with every mass set to 25 u, melted the middle of the stack at 5000 K, held it at 3200 K for 4.5 ps, cooled it to 1400 K in 9 ps and then to 100 K, and relaxed it. r²SCAN at 500 eV (PAW, Γ point, dipole correction) then relaxed it for up to 12 steps, towards 0.12 eV/Å. Atoms tagged 0 stayed where the potentials put them, and those tagged 2 moved as one body. The undoped stacks' and crystalline oxides' values were calculated beforehand in the DFT code, with the same PAW files. A threshold shift is the vacuum step of a blank, which is the same stack with a layer of HfO₂, less this stack's.", "check_against_measurements": "This method missed its check: for six elements, differences between mean shifts were 0.32 V off, where 0.25 was allowed and predicting no change gives 0.44. That supports a large change's direction, and not its size. The other quantities are unchecked. No measured shift was compared for Mo. Measured with Ti alone, in other stacks: about +0.25 V for 1 nm of its oxide (Maeng et al., Applied Physics Letters 96, 082905, 2010).", "limits": "There is no silicon channel, gate metal or fixed charge, and the layer was put at the interface by hand. The potentials have no explicit long-range electrostatics. PET-MAD's energies favour large dipoles more than r²SCAN's do, so it probably exaggerates differences between layers. The slab's free faces can set its gap. The melt's height is fixed by an assumed volume for each oxide, which the added thickness mostly repeats.", "note": "This is one small glass. Its step scatters from glass to glass by 0.6 to 1.2 V, depending on the layer, so only the mean of many is a prediction. A state's shares are as the DFT code divides it among the atoms, and another division would give other shares.", "zero_of_the_shifts": "The blank only adds HfO₂ to HfO₂, which should shift nothing, yet its vacuum step lies 0.26 ± 0.05 V from that of the stack with no layer, for an unknown cause. So the zero of these shifts is unsure by about that much, and those from the blank were mostly more negative than the measured ones.", "threshold_shift_of_all_cells_V": {"mean": -0.268, "standard_error": 0.067, "cells": 127, "mean_from_the_stack_with_no_layer": -0.002}, "r2SCAN": {"vacuum_step_hafnia_less_silica_eV": -1.856, "slab_gap_eV": 1.779, "highest_filled_state_shares": {"O": 0.95, "Si": 0.05, "Hf": 0.0, "Mo": 0.0, "Ti": 0.0}, "lowest_empty_state_shares": {"O": 0.37, "Si": 0.0, "Hf": 0.02, "Mo": 0.55, "Ti": 0.05}, "threshold_shift_V": -0.071, "largest_force_left_eV_per_angstrom": 0.07, "dopants": {"Mo": {"effective_coordination_number": 4.11, "oxygen_bond_angstrom": 1.803, "share_of_its_oxygens_on_Si": 0.11, "share_of_its_oxygens_on_Hf": 0.56}, "Ti": {"effective_coordination_number": 4.01, "oxygen_bond_angstrom": 1.853, "share_of_its_oxygens_on_Si": 0.33, "share_of_its_oxygens_on_Hf": 0.6}}, "Si_O_Si_bridges": 45, "oxygens_on_one_Si": 7, "O_O_bonds": 0}, "structure_from_the_learned_potentials": {"cell_angstrom": [10.5, 10.5, 30.0], "elements": "O O O O Si O O Si Si Si O O Si O O O O Si Si O O O O O Si Si O Si O O O O O Si Si Si O Si Si Si Si O O O O O O Si O O O O O O O O O O Si Si Si O O Si O O Si O O O Si O O O O O Hf O O Hf O O O O Hf O O O O O O O Hf O Hf O Hf O O Hf O O Hf Hf Hf Hf O Hf Hf O O Hf O O Hf O O O O O O Hf Hf O Hf O O O O O Hf Hf Hf O O Hf O Hf O O Hf O O O Mo Mo Mo O O O O O O Ti O O O O O O O Ti Mo Ti Ti O O O O O O O", "tags": "1011010000011000100100010110010101111111100011011001010111101110100100012111122221221221111122111222111211122112121221212111211212122222122112221111111111111111111111111111", "positions_angstrom": [[1.897, 5.621, 10.5], [8.428, 9.501, 7.467], [3.627, 1.759, 10.825], [0.455, 6.021, 12.547], [6.46, 1.243, 5.991], [8.499, 7.042, 11.919], [7.334, 5.438, 5.708], [0.918, 10.482, 6.505], [5.293, 10.36, 8.235], [8.407, 6.592, 6.166], [3.147, 2.494, 6.074], [8.871, 4.432, 11.881], [7.148, 7.754, 11.333], [2.041, 4.934, 6.044], [6.105, 4.55, 7.957], [6.341, 0.931, 7.583], [5.056, 10.459, 9.812], [0.314, 2.493, 8.318], [7.405, 8.448, 8.163], [1.944, 10.428, 9.931], [0.814, 1.424, 7.227], [8.409, 8.034, 5.336], [5.873, 8.886, 7.774], [4.566, 5.142, 10.185], [0.693, 5.272, 6.912], [7.451, 9.186, 13.885], [6.827, 8.912, 12.412], [3.574, 0.929, 6.119], [9.287, 2.164, 8.711], [5.477, 2.757, 9.576], [3.861, 0.274, 7.595], [5.759, 1.593, 12.039], [2.281, 0.068, 5.607], [0.721, 9.577, 9.335], [1.946, 5.39, 12.099], [9.556, 5.872, 11.649], [10.036, 2.902, 13.692], [0.835, 6.493, 9.65], [8.771, 1.198, 9.956], [8.856, 3.004, 12.596], [5.311, 1.428, 10.49], [7.872, 6.982, 7.658], [10.147, 10.115, 5.556], [5.003, 0.852, 5.321], [6.174, 9.582, 14.885], [0.808, 8.084, 9.936], [0.218, 3.897, 7.576], [5.916, 2.836, 13.01], [1.304, 1.35, 12.027], [9.927, 5.966, 6.141], [1.153, 6.205, 8.139], [5.916, 6.732, 11.551], [7.592, 0.254, 5.33], [0.495, 9.043, 12.722], [3.555, 4.084, 8.084], [7.239, 0.976, 10.073], [3.422, 6.03, 12.446], [5.415, 4.283, 12.522], [2.111, 1.409, 10.577], [6.264, 4.364, 6.326], [4.83, 5.566, 11.713], [9.854, 10.367, 9.965], [9.887, 5.917, 10.07], [4.898, 4.13, 8.998], [1.292, 2.458, 9.61], [6.743, 2.852, 5.876], [3.355, 4.049, 6.459], [1.973, 3.906, 12.744], [0.94, 9.397, 7.709], [4.732, 4.597, 5.77], [8.635, 9.6, 5.858], [7.403, 8.285, 9.813], [4.552, 9.618, 22.864], [0.015, 8.118, 15.647], [1.473, 9.95, 16.458], [5.243, 2.812, 19.309], [2.035, 1.347, 16.907], [7.321, 0.872, 24.624], [2.023, 9.617, 22.658], [0.781, 2.619, 24.246], [7.32, 7.875, 24.635], [0.077, 1.047, 17.702], [7.32, 4.368, 24.63], [4.877, 4.373, 24.672], [4.676, 0.826, 19.314], [4.877, 7.867, 24.675], [4.556, 2.621, 22.859], [0.814, 8.549, 18.969], [8.513, 1.066, 20.999], [0.347, 3.198, 19.685], [6.046, 0.922, 20.79], [5.201, 6.875, 14.786], [6.026, 2.619, 24.252], [9.799, 9.618, 22.867], [4.508, 4.728, 19.488], [8.14, 7.905, 20.949], [6.917, 2.802, 20.634], [4.879, 0.871, 24.675], [7.272, 6.128, 22.675], [6.024, 9.618, 24.256], [0.442, 6.0, 20.176], [3.162, 4.137, 20.828], [9.696, 1.664, 19.395], [0.775, 6.119, 24.248], [1.961, 2.506, 20.51], [2.081, 9.642, 20.473], [6.864, 2.838, 16.4], [3.438, 7.869, 23.143], [6.02, 6.12, 24.256], [2.792, 1.968, 18.692], [4.208, 3.302, 16.814], [8.685, 7.871, 23.157], [8.474, 10.272, 16.297], [7.27, 9.62, 22.671], [7.35, 6.038, 20.591], [4.554, 6.121, 22.856], [10.133, 4.373, 24.677], [5.89, 4.548, 20.931], [2.074, 7.872, 24.622], [5.556, 6.578, 19.615], [9.801, 6.123, 22.863], [10.094, 9.551, 17.292], [7.402, 9.801, 20.579], [0.715, 0.708, 20.425], [3.44, 4.37, 23.14], [8.572, 7.981, 17.366], [3.887, 0.734, 16.229], [2.027, 2.622, 22.658], [8.019, 2.851, 18.79], [2.074, 4.366, 24.615], [4.38, 8.019, 18.758], [3.442, 0.869, 23.141], [8.688, 4.371, 23.155], [10.134, 0.871, 24.675], [9.803, 2.623, 22.863], [0.779, 9.617, 24.248], [3.302, 9.821, 18.828], [8.691, 0.87, 23.152], [2.074, 0.867, 24.612], [3.284, 8.075, 20.766], [1.386, 9.164, 14.554], [2.024, 6.126, 22.662], [10.132, 7.867, 24.679], [7.276, 2.625, 22.669], [4.71, 8.319, 15.465], [1.189, 6.678, 18.843], [5.177, 2.093, 16.152], [9.198, 1.783, 11.523], [3.292, 0.808, 20.988], [3.348, 8.926, 14.348], [8.046, 7.811, 14.616], [8.155, 5.471, 18.781], [3.009, 6.169, 18.772], [8.992, 7.055, 15.941], [0.711, 0.527, 14.219], [1.809, 2.608, 15.415], [5.955, 0.773, 17.571], [8.395, 5.174, 16.169], [8.487, 10.132, 18.829], [7.479, 2.891, 13.405], [5.079, 2.412, 14.357], [7.137, 9.81, 17.368], [7.538, 4.337, 17.517], [1.278, 2.486, 13.68], [10.229, 0.116, 12.652], [5.909, 4.91, 17.66], [0.326, 6.15, 17.451], [5.836, 9.382, 19.416], [5.828, 8.437, 17.138], [8.643, 10.25, 13.529], [8.365, 4.327, 21.093], [3.551, 7.849, 16.807]]}, "structure_after_r2SCAN": {"cell_angstrom": [10.5, 10.5, 30.0], "elements": "O O O O Si O O Si Si Si O O Si O O O O Si Si O O O O O Si Si O Si O O O O O Si Si Si O Si Si Si Si O O O O O O Si O O O O O O O O O O Si Si Si O O Si O O Si O O O Si O O O O O Hf O O Hf O O O O Hf O O O O O O O Hf O Hf O Hf O O Hf O O Hf Hf Hf Hf O Hf Hf O O Hf O O Hf O O O O O O Hf Hf O Hf O O O O O Hf Hf Hf O O Hf O Hf O O Hf O O O Mo Mo Mo O O O O O O Ti O O O O O O O Ti Mo Ti Ti O O O O O O O", "tags": "1011010000011000100100010110010101111111100011011001010111101110100100012111122221221221111122111222111211122112121221212111211212122222122112221111111111111111111111111111", "positions_angstrom": [[2.037, 5.768, 10.483], [8.428, 9.501, 7.467], [3.716, 1.795, 10.684], [0.626, 6.158, 12.557], [6.46, 1.243, 5.991], [8.659, 7.204, 11.952], [7.334, 5.438, 5.708], [0.918, 10.482, 6.505], [5.293, 10.36, 8.235], [8.407, 6.592, 6.166], [3.147, 2.494, 6.074], [8.981, 4.6, 12.009], [7.292, 7.871, 11.344], [2.041, 4.934, 6.044], [6.105, 4.55, 7.957], [6.341, 0.931, 7.583], [5.177, 10.48, 9.821], [0.314, 2.493, 8.318], [7.405, 8.448, 8.163], [1.941, 10.477, 9.94], [0.814, 1.424, 7.227], [8.409, 8.034, 5.336], [5.873, 8.886, 7.774], [4.649, 5.218, 10.151], [0.693, 5.272, 6.912], [7.654, 9.515, 13.805], [6.997, 9.065, 12.399], [3.574, 0.929, 6.119], [9.287, 2.164, 8.711], [5.574, 2.814, 9.596], [3.861, 0.274, 7.595], [5.69, 1.671, 12.099], [2.281, 0.068, 5.607], [0.726, 9.62, 9.331], [2.107, 5.537, 12.076], [9.698, 6.004, 11.711], [10.218, 3.031, 13.684], [0.903, 6.552, 9.645], [8.823, 1.268, 10.008], [9.04, 3.114, 12.58], [5.454, 1.464, 10.49], [7.872, 6.982, 7.658], [10.147, 10.115, 5.556], [5.003, 0.852, 5.321], [6.45, 10.083, 14.779], [0.824, 8.137, 9.942], [0.218, 3.897, 7.576], [6.073, 2.95, 12.951], [1.49, 1.496, 12.021], [9.927, 5.966, 6.141], [1.153, 6.205, 8.139], [6.051, 6.859, 11.534], [7.592, 0.254, 5.33], [0.784, 9.206, 12.802], [3.555, 4.084, 8.084], [7.288, 1.107, 10.232], [3.598, 6.141, 12.43], [5.644, 4.404, 12.424], [2.198, 1.477, 10.517], [6.264, 4.364, 6.326], [4.981, 5.671, 11.655], [9.872, 10.414, 9.984], [9.989, 5.945, 10.127], [4.898, 4.13, 8.998], [1.313, 2.498, 9.591], [6.743, 2.852, 5.876], [3.355, 4.049, 6.459], [2.142, 4.039, 12.689], [0.94, 9.397, 7.709], [4.732, 4.597, 5.77], [8.635, 9.6, 5.858], [7.498, 8.365, 9.809], [4.976, 10.362, 22.927], [0.327, 8.546, 15.759], [1.835, 10.415, 16.464], [5.684, 3.521, 19.388], [2.525, 1.76, 16.998], [7.745, 1.616, 24.686], [2.447, 10.361, 22.72], [1.205, 3.363, 24.309], [7.745, 8.618, 24.698], [0.574, 1.526, 17.837], [7.745, 5.111, 24.692], [5.302, 5.117, 24.735], [5.107, 1.553, 19.395], [5.302, 8.611, 24.738], [4.981, 3.365, 22.922], [1.202, 9.228, 19.118], [8.944, 1.795, 21.051], [0.776, 3.864, 19.666], [6.485, 1.648, 20.861], [5.521, 7.423, 14.95], [6.45, 3.363, 24.315], [10.224, 10.362, 22.929], [4.971, 5.45, 19.566], [8.575, 8.634, 21.019], [7.364, 3.523, 20.7], [5.303, 1.615, 24.738], [7.696, 6.871, 22.737], [6.449, 10.362, 24.318], [0.946, 6.633, 20.377], [3.602, 4.84, 20.885], [10.153, 2.308, 19.437], [1.2, 6.863, 24.311], [2.391, 3.232, 20.546], [2.493, 10.381, 20.54], [7.21, 3.485, 16.387], [3.862, 8.613, 23.206], [6.445, 6.864, 24.318], [3.219, 2.629, 18.761], [4.552, 3.796, 16.805], [9.109, 8.615, 23.22], [8.881, 10.849, 16.37], [7.695, 10.364, 22.733], [7.797, 6.765, 20.64], [4.979, 6.865, 22.918], [10.557, 5.117, 24.74], [6.345, 5.275, 20.999], [2.498, 8.616, 24.684], [6.018, 7.306, 19.658], [10.225, 6.866, 22.925], [10.501, 10.082, 17.383], [7.824, 10.522, 20.652], [1.134, 1.439, 20.56], [3.865, 5.114, 23.203], [8.916, 8.582, 17.491], [4.367, 1.172, 16.366], [2.452, 3.366, 22.72], [8.437, 3.498, 18.817], [2.498, 5.11, 24.678], [4.806, 8.732, 18.824], [3.867, 1.613, 23.204], [9.113, 5.115, 23.218], [10.558, 1.614, 24.738], [10.228, 3.367, 22.926], [1.204, 10.361, 24.31], [3.694, 10.55, 18.882], [9.115, 1.614, 23.215], [2.498, 1.611, 24.674], [3.689, 8.812, 20.836], [1.695, 9.495, 14.606], [2.449, 6.87, 22.725], [10.556, 8.611, 24.742], [7.7, 3.369, 22.731], [5.048, 8.917, 15.53], [1.663, 7.356, 19.051], [5.586, 2.617, 16.186], [9.405, 1.959, 11.454], [3.727, 1.538, 21.058], [3.664, 9.397, 14.398], [8.287, 8.262, 14.689], [8.475, 6.119, 18.81], [3.483, 6.868, 18.908], [9.251, 7.62, 16.044], [0.878, 0.743, 14.21], [2.112, 2.785, 15.38], [6.436, 1.449, 17.669], [8.801, 5.74, 16.243], [8.93, 10.774, 18.917], [7.64, 2.868, 13.302], [5.336, 2.765, 14.397], [7.575, 10.448, 17.485], [7.881, 4.941, 17.579], [1.473, 2.656, 13.677], [10.494, 0.261, 12.615], [6.242, 5.532, 17.702], [0.812, 6.767, 17.694], [6.242, 10.091, 19.518], [6.218, 9.156, 17.185], [8.851, 10.53, 13.4], [8.81, 5.053, 21.14], [3.937, 8.508, 16.942]]}, "run_times": ["melt and quench of 2 cells with the learned potential PET-MAD, 64 runs (172 atoms): 2,129 to 6,232 s each on 4 vCPUs (AMD EPYC, Intel Xeon).", "r²SCAN relaxation, 128 runs (172 atoms): 163 to 1,168 s each on 16 vCPUs (AMD EPYC, Intel Xeon).", "HSE06 single point, 4 runs (172 atoms): 788 to 1,011 s each on 16 vCPUs (AMD EPYC)."]}